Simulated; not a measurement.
{"formula": "C", "space_group": "P6_3/mmc", "property": "dilute substitutional solute", "of": {"solute": "Ba"}, "method": {"name": "r²SCAN+rVV10 supercell, relaxed in a fixed cell and corrected for its strain", "program": "dft", "known_error": "In pure non-magnetic metals, plain r²SCAN missed 22 measured heats of solution by 0.13 eV on average and up to 0.5, 32 changes of volume by 0.6 Å³ and up to 3.8, with transition metals' the worst, and 18 bindings with a vacancy by 0.07 eV and up to 0.2, and all three heats at saturation were 0.3 to 0.7 eV too high."}, "notes": ["One atom of Ba took the place of one of C in a supercell of 80 atoms that repeats every 9.3 Å, and the atoms were relaxed in the fixed cell. Each of two unlike sites was calculated.", "No site between the atoms was calculated. Each relaxation kept its starting symmetry, so a lower form with less would have been missed. Zero-point motion and the entropy of vibrations are left out.", "An element's sites are numbered in the order in which the structure lists them."], "caution": "Some of these results are doubtful; see the notes after them.", "values": {"heat_of_solution_from_its_element_eV": null, "heat_of_solution_at_saturation_eV": null, "change_of_volume_Å3_per_solute_atom": null, "strongest_binding_with_a_neighbouring_vacancy_eV": null}, "structure": {"cell": {"a": 2.455, "c": 6.679}, "sites": [["C", "2b", 0, 0, 0.25], ["C", "2c", "1/3", "2/3", 0.25]], "relaxed_in": "r²SCAN+rVV10", "starting_structure": "a measured one from the Crystallography Open Database"}, "ground_state": {"method": "r²SCAN+rVV10", "program": "dft", "energy_above_hull_meV_per_atom": 0, "magnetic_order": "none"}, "notes_on_the_results": {"notes": ["With the Ba on C1, a check fails. Of the 24 atoms over 5.0 Å away, it moves 24 by more than the 0.5 Å that is allowed. The largest such move is C's 0.78 Å, so the supercell may be too small for it, or the crystal unstable. The electrons or holes that it frees crowd the bands of so small a supercell, which can make its energy far too high. With the Ba on C2, a check fails. The electrons or holes that it frees crowd the bands of so small a supercell, which can make its energy far too high. With a vacancy of C2 at 1.42 Å, a check fails. The electrons or holes that it frees crowd the bands of so small a supercell, which can make its energy far too high. So the numbers below are only as calculated, and none counts as a value.", "Its heat of solution on C1 is 8.40 eV, counted from bcc Ba (space group Im-3m). It would be 8.45 eV on C2. At saturation the heat on C1 is 9.53 eV, with a chemical potential, counted from the element at 0 K, of −1.13 eV for Ba, in equilibrium with solid BaC₆ from the Materials Project. The higher that is, the less dissolves.", "Relaxing moves the nearest atoms: 3 C by between 0.36 Å inwards and 1.17 Å outwards. By the cell's stress and the host's bulk modulus, each atom of Ba would shrink the crystal by 2.7 Å³, or 31% of a mean atom's volume. No moment was put on the solute.", "Its binding energy with a vacancy of C2 at 1.42 Å is 7.49 eV, so they attract. There the Ba moves 0.61 Å towards the empty site, which is 43% of the way. That is counted from the solute and the vacancy in cells of their own, with every cell corrected for its strain.", "Only the neutral solute was calculated. The host's bands only touch or overlap slightly, so the real crystal may have a gap, and a charged solute may then cost less.", "The remaining notes are on the crystal's structure and ground state.", "The ground state's bands, in r²SCAN+rVV10, touch or overlap only slightly, and that functional can close a real gap."]}, "run_times": {"this_property": ["Choice of a supercell: 2 s on 16 vCPUs (Intel Xeon).", "r²SCAN+rVV10 single point, 8 runs: from 12 s (4 atoms, 4,800 k-points) to 3.9 min (80 atoms, 240 k-points) on 16 vCPUs (AMD EPYC), summing to 17 min.", "r²SCAN+rVV10 relaxation in a fixed cell, 8 runs (3×3×3 k-mesh): from 40 s (80 atoms, 8 steps) to 2.6 min (80 atoms, 24 steps) on 16 vCPUs (AMD EPYC), summing to 12 min.", "Together these used 7.7 vCPU-hours.", "Its runs, timed or not, include those on the perfect crystal, but not any shared ones behind its elements' energies and its competing phases."]}}